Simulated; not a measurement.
{"formula": "BaIr12B6", "space_group": "R-3m", "property": "Mössbauer parameters", "of": {"nucleus": "193Ir"}, "method": {"name": "r²SCAN", "program": "dft", "known_error": "These runs use's own PAW data, which differ from the ground state's."}, "notes": ["Spin–orbit coupling is left out, which can move the gradients at and beside Ir. In our tests it moved some heavy elements' by next to nothing, and Bi's in Bi₂Se₃ by over half.", "Where the asymmetry is near 1, the signs and Vzz's axis say little."], "values": {"sites": {"Ir1": {"isomer_shift_mm_per_s": -0.28, "quadrupole_splitting_mm_per_s": 2.39, "Vzz_1e21_V_per_m2": 13.5, "asymmetry": 0.97}, "Ir2": {"isomer_shift_mm_per_s": -0.43, "quadrupole_splitting_mm_per_s": 1.7, "Vzz_1e21_V_per_m2": 10.5, "asymmetry": 0.54, "Vzz_axis": "at 85° to its shortest bond (to B)"}}, "mean_isomer_shift_mm_per_s": -0.36}, "structure": {"cell": {"a": 10.247, "c": 8.247}, "sites": [["Ba", "3a", 0, 0, 0], ["Ir", "18g", 0.3647, 0, 0.5], ["Ir", "18h", 0.0887, 0.9113, 0.3631], ["B", "18h", 0.1444, 0.8556, 0.6284]], "relaxed_in": "r²SCAN", "starting_structure": "a calculated one from the Alexandria database"}, "ground_state": {"method": "r²SCAN", "program": "dft", "energy_above_hull_meV_per_atom": 31, "magnetic_order": "none"}, "notes_on_the_results": {"notes": ["The parameters are for atoms at rest. Velocities are for the γ ray of 73 keV. The splitting has the sign of eQVzz, for the ground level's tabulated quadrupole moment Q of +751 mb (Stone, IAEA, INDC(NDS)-0833, 2021). A site's number counts its element's sites in the structure's order.", "At Ir1 the asymmetry is so near 1 that the quadrupole splitting and Vzz have no sign.", "By Löwdin's projections in the DFT code, Ir1's d orbitals hold 7.82 electrons, and dxy + dx²−y² − (dxz + dyz)/2 − dz² is −0.16, with z along the axis of Vzz; Ir2's d orbitals hold 7.84 electrons, and dxy + dx²−y² − (dxz + dyz)/2 − dz² is −0.03, with z along the axis of Vzz. These counts move charge from anions to cations, so they compare only between sites with like neighbours, and to about 0.03 electron. A positive imbalance makes Vzz more positive, but uneven p orbitals, which aren't counted, often outweigh it.", "The isomer shift is against Ir metal, from the density at the nucleus by a straight line that is fitted to the measured shifts of 7 sites. So few sites make the known error itself unsure, and five of them are complex ions, which we calculated in salts of our own choice."]}, "run_times": {"this_property": ["r²SCAN single point with electric field gradients (19 atoms, 800 k-points): 2.6 min on 4 vCPUs (Intel Xeon).", "r²SCAN single point with electric field gradients on a coarser k-mesh as a check (19 atoms, 350 k-points): 68 s on 4 vCPUs (Intel Xeon).", "r²SCAN single point (19 atoms, 350 k-points): 13 s on 16 vCPUs (AMD EPYC).", "Together these used 19 vCPU-minutes."]}}